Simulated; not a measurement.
{"step": "RhCp(CO)2* → Rh(CO)2* + (Cp)*", "abbreviations": {"Cp": "cyclopentadienyl, C5H5"}, "face": "Rh(211)", "about": "Part of a network of reactions for the thermal atomic layer deposition of Rh on itself. The slab was cut from the crystal at rev-vdW-DF2's lattice (a = 3.811 Å), and is 8.4 Å thick, with its lowest 50% of atoms held. It has (111) terraces three atoms wide, between (100) steps. In rev-vdW-DF2's tests of this slab with Cl, CO and an adatom, a finer k-mesh than the energies' moved an energy of adsorption by up to 0.02 eV (1.3%), a wider cell (where the site was the same) by 0.006 eV (0.4%), and more held layers by 0.03 eV (1.7%), where the percentages are of those energies' mean size. The clean slab has no moment in rev-vdW-DF2, but r²SCAN+rVV10 has a magnetic state that is 2 meV an atom lower, which isn't used.", "method": "Plane-wave PAW DFT in our DFT code. rev-vdW-DF2 made the structures and vibrations, from starts that learned potentials proposed, and r²SCAN+rVV10, optB88-vdW and RPBE are single points on those structures. optB88-vdW is close kin to rev-vdW-DF2, so their agreement shows little, and RPBE has no dispersion, so it binds large fragments too weakly. A star marks what is adsorbed. Each fragment is alone in its cell on a clean face, where a film that grows is crowded and rough. Energies are electronic, with no zero-point energy unless they say so. The slab is Rh120, with its lowest 60 atoms held, in a cell of 1.78 nm² by 25 Å, with a dipole correction. Its k-mesh is 2×2 shifted for structures and 2×2 shifted for energies, which are extrapolated from a Gaussian smearing of 0.2 eV. Each energy had a search for lower electronic states. rev-vdW-DF2's also tested for a magnet, and the other methods have spin only where it found one. Wavenumbers are with the slab held still, so by the reduced mass the stretch of a bond to one of its atoms is too low, by up to about half where that atom is much the lighter. Reactants and products are each at their lowest found, and apart, from runs that aren't among those timed here. For a metal complex that any cycle doses, a whole silane, H2, O2, O3 and N2O, that is only among the forms in which it lands from the gas. Free molecules and solids were relaxed in rev-vdW-DF2 too, in cells and meshes of their own, and each method has one cutoff for them and the slab. Atoms count as bonded within 1.22 times the sum of their covalent radii plus 0.1 Å, and hollows of different stacking aren't told apart.", "search": "The learned potential PET-MAD began 32 scans, and refined the lowest, which it also tried at 24 other places. Another learned potential climbed from 32 copies of the lowest tops. DFT tried 4 of the lowest paths, and a lower one may exist. Moves between sites and conformers are taken to be faster than the step. One calculator jumped between all these structures, which is the likely cause of any warning on its trajectory's energy.", "known_errors": ["Against 15 barriers of small molecules on Ru, Rh, Ir and NiAl, derived from measurements (three are those of functionals that match molecular beams, one of them RPBE), the mean absolute error was 0.41 eV (46% of the mean size) in rev-vdW-DF2, 0.50 (55%) in r²SCAN+rVV10, 0.35 (39%) in optB88-vdW and 0.16 (18%) in RPBE. On average rev-vdW-DF2 put the 7 from the gas 0.56 eV (77%) too low, the 5 splittings on the surface 0.29 eV (31%) too low and the 3 recombinations 0.28 eV (22%) too high. In rev-vdW-DF2, 29 differences between them of over 0.2 eV (0.87 on average) were 58% off, and 86% had the right sign. So rev-vdW-DF2 missed our pass mark (0.2 eV and 25%, with differences under 50% off and 85% right in sign). RPBE met it. Trends between faces are barely tested. No measured case had a halogen, a precursor or a large ligand, or was on Mo or a silicide.", "In all 26 whole reactions that were checked against tabulated enthalpies (of metal halides, carbonyls and RuO₄), all four methods put the way from the gaseous precursor to the film too far uphill, by a mean 1.6 to 1.9 eV a molecule (47% to 57% of the mean size). Their spread doesn't show this error, and how it's shared among the steps is unknown.", "A random 162 steps were searched again on PET-MAD alone, about three times as hard and from another seed. In rev-vdW-DF2 its top was over 0.1 eV lower (about 14% of a typical barrier) in 24, and that much higher in 11. Only 10 of the lower ones were converged saddles that lead to the products, and those were at most 0.5 eV lower.", "As a test of the program alone, VASP made r²SCAN+rVV10 single points on the same structures for 1099 steps of smaller fragments without spin. Its barriers differed from our DFT code's by a mean 0.004 eV (0.6% of their mean size), and by at most 0.03."], "outcome": "In DFT a rough band between a minimum of the reactants and one of the products showed no saddle above both, so the top is the highest minimum on it.", "top_above_the_reactants_eV": {"rev-vdW-DF2": 0.31, "r²SCAN+rVV10": 0.36, "optB88-vdW": 0.23, "RPBE": 0.14, "range": "0.22 eV, 85% of their mean size (0.13 eV without RPBE)"}, "top_above_the_free_molecule_eV": {"rev-vdW-DF2": -4.49, "r²SCAN+rVV10": -5.01, "optB88-vdW": -4.41, "RPBE": -2.43, "range": "2.58 eV, 63% of their mean size (0.60 eV without RPBE)", "signs": "agree"}, "reaction_energy_eV": {"rev-vdW-DF2": -0.16, "r²SCAN+rVV10": -0.19, "optB88-vdW": -0.18, "RPBE": -0.25, "range": "0.09 eV, 46% of their mean size (0.03 eV without RPBE)", "signs": "agree"}, "rates": {"about": "By transition-state theory, at kT/h over the highest in free energy of the top and the two sides, with no tunnelling, diffusion or count of equivalent paths. Where two fragments meet, a constant is per site, and is to be multiplied by both coverages. The adsorbate's atoms vibrate harmonically on a rigid slab, with imaginary modes and those under 50 cm⁻¹ raised to that, which understates the entropy of what is loosely bound.", "°C": [200, 300, 400], "forward": {"rev-vdW-DF2_zero_point_change_to_the_top_eV": 0.01, "rev-vdW-DF2_prefactor_over_the_top_at_300_°C_per_s": "1.5e+14", "log10_rate_constant_per_s": {"rev-vdW-DF2": [10.7, 11.4, 11.9], "r²SCAN+rVV10": [10.1, 10.9, 11.5], "optB88-vdW": [11.6, 12.1, 12.5], "RPBE": [12.4, 12.9, 13.1], "range": [2.3, 2.0, 1.6], "range_without_RPBE": [1.5, 1.2, 1.0]}}, "backward": {"rev-vdW-DF2_zero_point_change_to_the_top_eV": -0.01, "rev-vdW-DF2_prefactor_over_the_top_at_300_°C_per_s": "1.9e+14", "log10_rate_constant_per_s": {"rev-vdW-DF2": [9.2, 10.2, 10.9], "r²SCAN+rVV10": [8.3, 9.4, 10.3], "optB88-vdW": [10.0, 10.8, 11.4], "RPBE": [10.0, 10.9, 11.5], "range": [1.7, 1.5, 1.2], "range_without_RPBE": [1.7, 1.4, 1.1]}}, "from_the_gas": {"about": "Of an ideal gas that is trapped at every collision, and then either leaves or takes this step, on 15 sites a nm².", "collisions_per_site_and_s_at_10_Pa": [5400.0, 4900.0, 4500.0], "log10_chance_per_collision": {"rev-vdW-DF2": [0.0, 0.0, 0.0], "r²SCAN+rVV10": [0.0, 0.0, 0.0], "optB88-vdW": [0.0, 0.0, 0.0], "RPBE": [0.0, 0.0, 0.0], "range": [0.0, 0.0, 0.0], "range_without_RPBE": [0.0, 0.0, 0.0]}}}, "in_rev-vdW-DF2": {"apart": {"RhCp(CO)2*": "Rh to 5 Rh; C to 1 Rh (×7)", "Rh(CO)2*": "Rh to 5 Rh; C to 2 Rh; C to 1 Rh", "(Cp)*": "C to 1 Rh (×5)"}, "along_the_path": {"before": {"eV_against_the_top_on_the_structures_mesh": -0.31, "parting_Rh1–C2_Å": 2.55, "bonded": "Rh to 5 Rh; C to 1 Rh (×7)"}, "top": {"eV_against_the_top_on_the_structures_mesh": 0.0, "parting_Rh1–C2_Å": 3.54, "bonded": "Rh to 5 Rh; C to 1 Rh (×6)"}, "after": {"eV_against_the_top_on_the_structures_mesh": 0.0, "parting_Rh1–C2_Å": 3.54, "bonded": "Rh to 5 Rh; C to 1 Rh (×6)"}}, "at_the_top": {"bonds_to_the_slab_Å": {"Rh1–Rh(s)": [2.67, 2.68, 2.69, 2.72, 2.72], "C4–Rh(s)": [2.18], "C6–Rh(s)": [2.19], "C8–Rh(s)": [2.19], "C10–Rh(s)": [2.18], "C12–Rh(s)": [1.97], "C14–Rh(s)": [1.97]}, "own_bonds_Å": {"C2–C4": 1.43, "C4–C6": 1.45, "C6–C8": 1.47, "C2–C10": 1.43, "C8–C10": 1.44, "Rh1–C12": 2.02, "C12–O13": 1.18, "Rh1–C14": 2.02, "C14–O15": 1.18}, "bader_charge_e": -0.38, "bader_charges_e": {"Rh1": 0.19, "C2": -0.04, "C4": -0.09, "C6": -0.09, "C8": -0.09, "C10": -0.09, "C12": 0.81, "O13": -1.08, "C14": 0.81, "O15": -1.08}, "work_function_eV": {"clean": 5.14, "with_it": 5.09}, "d_band_centre_of_the_bonded_atoms_when_clean_eV": -1.72, "largest_move_of_a_slab_atom_Å": 0.12, "wavenumbers_cm-1": "36 49 58 58 70 110 111 151 188 189 194 308 330 344 347 348 365 368 394 565 574 721 746 762 769 779 837 844 943 962 1022 1022 1040 1227 1281 1295 1353 1374 1784 1800 3077 3102 3109 3113 3120", "structure_Å": "Rh1 0.00 0.00 0.87; C2 3.18 0.66 2.30; H3 2.14 0.45 2.56; C4 4.21 -0.33 2.21; H5 4.11 -1.35 2.57; C6 5.45 0.36 1.92; H7 6.45 -0.04 2.06; C8 5.16 1.80 1.92; H9 5.92 2.57 2.05; C10 3.75 1.96 2.21; H11 3.26 2.87 2.57; C12 -1.32 1.29 1.68; O13 -1.25 1.91 2.69; C14 -0.70 -1.71 1.68; O15 -0.38 -2.26 2.67; Rh(s) 0.31 -1.34 -1.44; Rh(s) -0.23 1.35 -1.44; Rh(s) 2.14 0.43 -0.66; Rh(s) -2.44 0.94 0.10; Rh(s) -1.87 -1.82 0.10; Rh(s) 4.61 -0.44 0.07; Rh(s) 4.07 2.20 0.07"}}, "notes": ["Whatever has over nine atoms other than H is in a wider cell than the rest. Each energy is taken against its own cell's clean slab.", "Another path has a saddle in rev-vdW-DF2, at +0.52 eV from this top."], "doubts": ["Some of these results are doubtful; see the notes after them."], "notes_on_the_results": {"doubts": ["RhCp(CO)2* is 0.55 eV higher in rev-vdW-DF2 in the lowest pose found with no bond past the usual limit.", "On PET-MAD the molecule broke as it landed in 20 of 112 tries, so it probably also has a faster way to split than this one."]}, "run_times": ["a search for a fragment's poses with the learned potential PET-MAD (135 atoms): 2,460 s on 16 vCPUs (AMD EPYC).", "a search for a step's saddles with the learned potential PET-MAD (135 atoms): 1,423 s on 16 vCPUs (AMD EPYC).", "rev-vdW-DF2 search for a saddle and its ends in our DFT code, with the learned potential PET-MAD choosing the steps, 2 runs (135 atoms): 2,192 to 8,880 s each on 16 vCPUs (Intel Xeon).", "rev-vdW-DF2 relaxation of a slab in our DFT code (120 atoms): 124 s on 16 vCPUs (AMD EPYC).", "rev-vdW-DF2 single point on a slab in our DFT code, with a search for lower electronic states, 3 runs (120 to 135 atoms): 351 to 678 s each on 16 vCPUs (AMD EPYC, Intel Xeon).", "r²SCAN+rVV10 single point on a slab in our DFT code, with a search for lower electronic states, 2 runs (120 to 135 atoms): 295 to 325 s each on 16 vCPUs (AMD EPYC).", "optB88-vdW single point on a slab in our DFT code, with a search for lower electronic states, 2 runs (120 to 135 atoms): 85 to 367 s each on 16 vCPUs (AMD EPYC, Intel Xeon).", "RPBE single point on a slab in our DFT code, with a search for lower electronic states, 2 runs (120 to 135 atoms): 86 to 174 s each on 16 vCPUs (AMD EPYC, Intel Xeon).", "searches for saddles and their ends with a learned potential, and not DFT (135 atoms): 39 s on one shared H100.", "rev-vdW-DF2 force constants of an adsorbate by finite differences in our DFT code, 3 runs (135 atoms): 1,316 to 3,457 s each on 16 vCPUs (AMD EPYC, Intel Xeon)."]}